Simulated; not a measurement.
{"formula": "AlAs", "space_group": "F-43m", "property": "relaxed structure and ground state", "method": {"name": "revPBE", "program": "dft", "in_general": "The crystal is relaxed with density functional theory in a plane-wave PAW code, using revPBE, a GGA functional, with spin. DFT starts from a learned potential's guess (PET-MAD or PET-OMat) where that lies near the starting structure, and from the starting structure too where the guess goes far. A few collinear magnetic orders are tried wherever a moment survives, and the relaxation keeps the starting symmetry unless such an order lowers it. All this is at 0 K, for perfectly ordered crystals, without zero-point energy, spin–orbit coupling, a Hubbard U or long-range dispersion forces."}, "structure": {"cell": {"a": 5.76}, "sites": [["Al", "4a", 0, 0, 0], ["As", "4c", 0.25, 0.25, 0.25]], "relaxed_in": "revPBE", "starting_structure": "a measured one from the Crystallography Open Database", "before_relaxation": {"space_group": "F-43m", "cell": {"a": 5.661}, "sites": [["Al", "4a", 0, 0, 0], ["As", "4c", 0.25, 0.25, 0.25]]}}, "values": {"volume_Å3_per_atom": 23.89, "density_g_per_cm3": 3.54, "formation_energy_eV_per_atom": -0.467, "band_gap_eV": 1.59, "least_direct_gap_eV": 1.75, "magnetic_order": "none"}, "measured": ["Measured at an unlisted temperature: a = 5.661 Å (Leszczynski et al., Crystal Research and Technology 27, 97, 1992; COD 1540257). The relaxed volume is 5.3% larger."], "notes_on_the_results": {"notes": ["Relaxed AlAs: space group F-43m, 2 atoms in the primitive cell, 23.89 Å³ per atom, 3.54 g/cm³", "Neighbours: Al has 4 As at 2.49 Å [AlAs₄ tetrahedron]. As has 4 Al at 2.49 Å.", "Formation energy: −0.467 eV per atom, from fcc Al (space group Fm-3m) and grey As (space group R-3m).", "Magnetism: no moments survive from a start with parallel spins.", "Band gap (revPBE): 1.59 eV, indirect, from Γ to X. The least direct gap is 1.75 eV, at Γ."]}, "run_times": {"this_calculation": ["revPBE single point, 2 runs (2 atoms): 1 s (6×6×6 k-mesh, spin-polarised) and 1 s (9×9×9 k-mesh) on 4 vCPUs (Intel Xeon).", "revPBE relaxation (2 atoms, 6×6×6 k-mesh, 4 steps): 2 s on 4 vCPUs (Intel Xeon).", "revPBE single point with band energies, 4 runs (2 atoms, 6×6×6 k-mesh): from 1 s (bands at 52 k-points) to 1 s (bands at 11 k-points) on 4 vCPUs (Intel Xeon), summing to 4 s.", "Together these used 32 vCPU-seconds."]}}